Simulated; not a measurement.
{"formula": "Na2Ca3Al2F14", "space_group": "I2_13", "property": "elastic stiffness", "method": {"name": "r²SCAN, from the stresses under strains of about 1% with the atoms relaxed, at 0 K", "program": "dft", "known_error": "In our tests of r²SCAN on semiconductors and insulators without moments, the bulk modulus was typically 6% from the measured one (167 crystals), and the shear modulus 4%, mostly too high (57)."}, "notes": ["The constants are the independent ones, in Voigt's notation.", "The first three moduli are a polycrystal's, as Hill's means of Reuss's and Voigt's bounds, and they give the sound speeds and the Debye temperature. The hydrostatic bulk modulus is a single crystal's, in the limit of zero pressure. The minimum conductivity is Cahill's estimate of what vibrations alone would carry in the same solid fully disordered, at high temperature, and isn't the crystal's.", "An elastically stable crystal can still have unstable vibrations.", "The remaining notes are on the crystal's structure and ground state.", "The gap of a halide in r²SCAN is typically 25 to 35% too narrow, by our tests."], "structure": {"cell": {"a": 10.201}, "sites": [["Na", "8a", 0.0844, 0.0844, 0.0844], ["Ca", "12b", 0.4663, 0, 0.25], ["Al", "8a", 0.2472, 0.2472, 0.2472], ["F", "8a", 0.4605, 0.4605, 0.4605], ["F", "24c", 0.1194, 0.136, 0.3058], ["F", "24c", 0.1364, 0.3631, 0.8142]], "relaxed_in": "r²SCAN", "starting_structure": "a measured one from the Crystallography Open Database"}, "values": {"bulk_modulus_GPa": 62.4, "shear_modulus_GPa": 29.2, "young_modulus_GPa": 75.9, "poisson_ratio": 0.3, "elastically_stable": true, "elastic_constants_GPa": {"C11": 95.1, "C12": 46.0, "C44": 32.8}, "density_g_per_cm3": 3.04, "hydrostatic_bulk_modulus_GPa": 62.4, "bulk_modulus_bounds_GPa": [62.4, 62.4], "shear_modulus_bounds_GPa": [29.0, 29.5], "universal_anisotropy_index": 0.09, "bulk_over_shear_modulus": 2.13, "young_moduli_along_x_y_z_GPa": [65.1, 65.1, 65.1], "linear_compressibilities_along_x_y_z_per_TPa": [5.34, 5.34, 5.34], "longitudinal_sound_speed_km_per_s": 5.77, "transverse_sound_speed_km_per_s": 3.1, "mean_sound_speed_km_per_s": 3.46, "debye_temperature_K": 443, "minimum_lattice_thermal_conductivity_W_per_m_K": 1.2}, "measured": ["Measured: density 2.974 g/cm³ (verneite, from unit cell and empirical formula of natural sample, X-ray density)."], "ground_state": {"method": "r²SCAN", "program": "dft", "energy_above_hull_meV_per_atom": 0, "magnetic_order": "none"}, "run_times": {"this_property": ["r²SCAN relaxation in a fixed cell for the elastic constants, 3 runs (42 atoms, 32 k-points): from 18 s (3 steps) to 51 s (5 steps) on 16 vCPUs (AMD EPYC), summing to 2.0 min."]}}